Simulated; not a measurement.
{"material": "amorphous SiO₂/largely crystalline HfO₂ with an oxide layer of Ti", "family": "dipole layers between amorphous silica and largely crystalline hafnia", "design": {"dopant": "Ti", "codopant": null, "share": 50}, "added_cations_1e14_per_cm2": {"Ti": 7.26}, "method": "Learned potentials made this structure. NEP89 quenched the two films, and PET-MAD relaxed them, and then, with every mass set to 25 u, melted the middle of the stack at 5000 K, held it at 3200 K for 4.5 ps, cooled it to 1400 K in 9 ps and then to 100 K, and relaxed it. r²SCAN at 500 eV (PAW, Γ point, dipole correction) then relaxed it for up to 12 steps, towards 0.12 eV/Å. Atoms tagged 0 stayed where the potentials put them, and those tagged 2 moved as one body. The undoped stacks' and crystalline oxides' values were calculated beforehand in the DFT code, with the same PAW files. A threshold shift is the vacuum step of a blank, which is the same stack with a layer of HfO₂, less this stack's.", "check_against_measurements": "This method missed its check: for six elements, differences between mean shifts were 0.32 V off, where 0.25 was allowed and predicting no change gives 0.44. That supports a large change's direction, and not its size. The other quantities are unchecked. Measured with Ti alone, in other stacks: about +0.25 V for 1 nm of its oxide (Maeng et al., Applied Physics Letters 96, 082905, 2010).", "limits": "There is no silicon channel, gate metal or fixed charge, and the layer was put at the interface by hand. The potentials have no explicit long-range electrostatics. PET-MAD's energies favour large dipoles more than r²SCAN's do, so it probably exaggerates differences between layers. The slab's free faces can set its gap. The melt's height is fixed by an assumed volume for each oxide, which the added thickness mostly repeats.", "note": "This is one small glass. Its step scatters from glass to glass by 0.6 to 1.2 V, depending on the layer, so only the mean of many is a prediction. A state's shares are as the DFT code divides it among the atoms, and another division would give other shares.", "zero_of_the_shifts": "The blank only adds HfO₂ to HfO₂, which should shift nothing, yet its vacuum step lies 0.26 ± 0.05 V from that of the stack with no layer, for an unknown cause. So the zero of these shifts is unsure by about that much, and those from the blank were mostly more negative than the measured ones. This layer's mean shift is negative from the blank and positive from the stack with no layer, so the calculation doesn't show which way it moves a threshold.", "threshold_shift_of_all_cells_V": {"mean": -0.029, "standard_error": 0.062, "cells": 127, "mean_from_the_stack_with_no_layer": 0.234}, "r2SCAN": {"vacuum_step_hafnia_less_silica_eV": -1.705, "slab_gap_eV": 3.297, "highest_filled_state_shares": {"Si": 0.0, "O": 0.96, "Hf": 0.04, "Ti": 0.0}, "lowest_empty_state_shares": {"Si": 0.0, "O": 0.2, "Hf": 0.01, "Ti": 0.79}, "threshold_shift_V": 0.225, "largest_force_left_eV_per_angstrom": 0.195, "dopants": {"Ti": {"effective_coordination_number": 4.3, "oxygen_bond_angstrom": 1.865, "share_of_its_oxygens_on_Si": 0.29, "share_of_its_oxygens_on_Hf": 0.65}}, "Si_O_Si_bridges": 41, "oxygens_on_one_Si": 14, "O_O_bonds": 0}, "structure_from_the_learned_potentials": {"cell_angstrom": [10.5, 10.5, 29.0], "elements": "Si O Si O O O O O O Si O O Si O O O Si O O O Si O O O Si O O O O O Si O Si Si Si Si Si Si O O O O O Si Si O O O Si O O Si O Si Si O O Si O Si O O O O Si O O O O O Si O O Hf O O O O O O O O Hf Hf O Hf O O Hf O O O O O O O O O Hf Hf Hf Hf Hf Hf Hf O Hf O O O O O Hf Hf Hf Hf O O O Hf O O O Hf O O O Hf O O O O O Hf Hf O O O O Hf O Hf O O Ti Ti O Ti O O O O O O O O O Ti Ti O Ti Ti O O O Ti O O", "tags": "001010011000010001111111000001010000111000110110110101100110010001101110211221221112112121212112221212111221111211212211222211222212122112121221111111111111111111111111", "positions_angstrom": [[4.132, 8.754, 5.906], [2.688, 8.373, 5.205], [8.656, 8.1, 11.363], [7.721, 10.191, 6.268], [5.402, 10.127, 15.083], [3.812, 10.216, 6.514], [1.936, 1.716, 6.025], [4.19, 2.882, 10.191], [4.844, 8.715, 11.899], [5.612, 3.394, 6.618], [0.353, 2.418, 8.115], [10.269, 0.332, 6.621], [8.254, 7.881, 8.442], [9.422, 2.761, 10.275], [8.756, 3.938, 7.877], [3.432, 5.638, 8.325], [9.342, 2.672, 8.708], [2.066, 1.352, 10.7], [2.234, 7.835, 12.05], [4.428, 0.297, 10.328], [3.742, 7.641, 11.448], [5.879, 4.911, 10.611], [10.213, 5.78, 16.847], [1.421, 6.347, 9.988], [0.407, 1.832, 6.576], [3.043, 1.366, 8.294], [9.001, 9.326, 8.425], [4.945, 4.82, 6.195], [0.233, 7.231, 5.526], [10.238, 7.87, 11.275], [9.237, 6.753, 5.965], [3.578, 7.754, 9.834], [8.638, 3.799, 6.25], [2.546, 6.866, 8.95], [3.883, 5.871, 6.77], [1.753, 7.31, 6.052], [1.011, 6.932, 11.453], [8.216, 2.802, 11.352], [3.452, 0.209, 12.823], [9.83, 2.774, 5.749], [2.514, 5.866, 5.874], [5.71, 3.415, 8.223], [8.481, 9.689, 11.568], [0.536, 1.675, 18.245], [7.04, 8.724, 6.048], [6.858, 2.593, 10.501], [2.577, 6.891, 15.283], [8.46, 1.379, 8.23], [5.656, 3.469, 9.843], [8.313, 10.356, 14.175], [4.424, 7.41, 6.794], [7.734, 6.552, 13.995], [5.634, 8.903, 5.244], [5.415, 5.164, 12.157], [9.035, 0.164, 12.741], [9.16, 6.843, 7.588], [8.917, 5.226, 5.537], [3.419, 1.49, 9.847], [7.984, 7.525, 9.993], [3.354, 1.25, 6.726], [6.888, 8.104, 7.57], [0.68, 5.715, 12.44], [7.098, 3.296, 5.953], [4.581, 2.198, 6.214], [8.854, 0.055, 7.38], [10.182, 9.565, 19.586], [5.998, 0.5, 12.498], [1.863, 7.658, 7.672], [4.17, 9.783, 17.326], [4.221, 6.221, 12.024], [4.693, 10.328, 11.849], [8.114, 7.74, 5.302], [8.954, 1.521, 23.741], [9.236, 4.323, 16.021], [8.171, 9.157, 17.499], [6.145, 1.518, 23.791], [8.955, 5.023, 23.739], [8.949, 5.485, 14.276], [1.215, 3.27, 21.98], [3.71, 8.519, 23.742], [7.857, 8.405, 20.168], [2.352, 5.268, 20.169], [5.512, 4.095, 14.844], [10.249, 10.268, 23.368], [2.072, 4.34, 17.174], [5.334, 3.273, 20.087], [3.705, 1.526, 23.737], [7.264, 4.472, 19.993], [7.582, 1.52, 22.268], [10.237, 7.93, 14.854], [3.746, 6.769, 21.782], [6.357, 0.089, 18.307], [8.961, 8.521, 23.742], [0.207, 3.733, 14.733], [3.536, 1.702, 16.252], [3.702, 5.023, 23.743], [6.144, 5.019, 23.792], [3.74, 3.276, 21.782], [8.951, 3.167, 19.629], [4.999, 6.77, 23.368], [9.221, 7.672, 16.639], [2.334, 5.021, 22.266], [1.018, 5.256, 18.726], [6.629, 4.956, 17.926], [3.801, 6.826, 19.607], [6.465, 3.27, 21.979], [10.252, 6.77, 23.364], [7.213, 4.594, 15.912], [2.334, 1.814, 14.068], [0.574, 3.107, 19.081], [4.105, 1.747, 19.692], [8.991, 3.269, 21.785], [1.959, 2.982, 15.632], [4.624, 1.156, 17.934], [7.582, 5.02, 22.268], [8.252, 10.251, 19.352], [8.994, 10.268, 21.784], [0.895, 5.02, 23.789], [9.768, 5.084, 19.865], [5.935, 8.927, 17.243], [0.895, 1.519, 23.795], [6.151, 8.521, 23.794], [6.468, 10.269, 21.976], [4.994, 3.27, 23.366], [4.896, 5.076, 19.397], [5.078, 5.553, 16.577], [6.47, 6.771, 21.981], [5.002, 10.268, 23.366], [1.218, 10.27, 21.98], [3.745, 10.267, 21.785], [1.622, 0.524, 18.574], [8.995, 6.771, 21.782], [0.669, 8.65, 17.074], [2.337, 8.521, 22.268], [2.331, 1.52, 22.269], [5.747, 2.988, 18.09], [0.505, 2.071, 16.687], [1.221, 6.772, 21.974], [8.45, 3.72, 17.786], [10.245, 3.269, 23.368], [7.522, 1.654, 20.188], [7.586, 8.52, 22.269], [0.901, 8.518, 23.791], [7.548, 7.418, 15.371], [3.546, 0.396, 14.802], [1.37, 8.251, 15.422], [2.244, 9.801, 15.037], [6.634, 0.641, 14.171], [2.473, 8.428, 20.056], [0.146, 0.209, 12.755], [5.071, 3.792, 12.892], [9.496, 1.299, 18.682], [8.404, 1.642, 12.456], [8.012, 6.508, 18.136], [6.229, 2.243, 14.903], [0.087, 7.208, 19.008], [6.331, 5.737, 13.525], [1.18, 9.163, 18.88], [3.247, 5.681, 16.435], [5.347, 7.621, 18.546], [9.01, 6.828, 19.738], [10.178, 4.349, 12.991], [8.495, 4.17, 12.155], [8.015, 7.369, 12.64], [2.627, 6.617, 17.989], [1.52, 1.371, 12.426], [3.489, 4.271, 15.088], [0.609, 2.928, 12.346]]}, "structure_after_r2SCAN": {"cell_angstrom": [10.5, 10.5, 29.0], "elements": "Si O Si O O O O O O Si O O Si O O O Si O O O Si O O O Si O O O O O Si O Si Si Si Si Si Si O O O O O Si Si O O O Si O O Si O Si Si O O Si O Si O O O O Si O O O O O Si O O Hf O O O O O O O O Hf Hf O Hf O O Hf O O O O O O O O O Hf Hf Hf Hf Hf Hf Hf O Hf O O O O O Hf Hf Hf Hf O O O Hf O O O Hf O O O Hf O O O O O Hf Hf O O O O Hf O Hf O O Ti Ti O Ti O O O O O O O O O Ti Ti O Ti Ti O O O Ti O O", "tags": "001010011000010001111111000001010000111000110110110101100110010001101110211221221112112121212112221212111221111211212211222211222212122112121221111111111111111111111111", "positions_angstrom": [[4.132, 8.754, 5.906], [2.688, 8.373, 5.205], [8.475, 8.067, 11.384], [7.721, 10.191, 6.268], [5.175, 9.949, 15.164], [3.812, 10.216, 6.514], [1.936, 1.716, 6.025], [4.082, 2.889, 10.156], [4.558, 8.791, 12.079], [5.612, 3.394, 6.618], [0.353, 2.418, 8.115], [10.269, 0.332, 6.621], [8.254, 7.881, 8.442], [9.372, 2.752, 10.274], [8.756, 3.938, 7.877], [3.432, 5.638, 8.325], [9.342, 2.672, 8.708], [1.919, 1.423, 10.758], [2.028, 7.908, 11.998], [4.226, 0.319, 10.468], [3.553, 7.707, 11.472], [5.694, 4.892, 10.643], [9.604, 5.752, 16.902], [1.37, 6.366, 9.961], [0.407, 1.832, 6.576], [3.043, 1.366, 8.294], [9.001, 9.326, 8.425], [4.945, 4.82, 6.195], [0.233, 7.231, 5.526], [10.058, 7.862, 11.24], [9.237, 6.753, 5.965], [3.525, 7.796, 9.847], [8.638, 3.799, 6.25], [2.546, 6.866, 8.95], [3.883, 5.871, 6.77], [1.753, 7.31, 6.052], [0.856, 6.953, 11.395], [8.126, 2.816, 11.302], [3.272, 0.42, 13.012], [9.83, 2.774, 5.749], [2.514, 5.866, 5.874], [5.71, 3.415, 8.223], [8.24, 9.634, 11.676], [-0.227, 1.828, 18.197], [7.04, 8.724, 6.048], [6.759, 2.605, 10.479], [2.003, 6.747, 15.325], [8.46, 1.379, 8.23], [5.549, 3.467, 9.83], [8.086, 10.494, 14.243], [4.424, 7.41, 6.794], [7.427, 6.476, 13.959], [5.634, 8.903, 5.244], [5.121, 5.144, 12.142], [8.797, 0.189, 12.777], [9.16, 6.843, 7.588], [8.917, 5.226, 5.537], [3.27, 1.508, 9.885], [7.869, 7.532, 9.97], [3.354, 1.25, 6.726], [6.888, 8.104, 7.57], [0.51, 5.751, 12.407], [7.098, 3.296, 5.953], [4.581, 2.198, 6.214], [8.854, 0.055, 7.38], [9.508, 9.704, 19.633], [5.829, 0.501, 12.606], [1.863, 7.658, 7.672], [3.599, 10.011, 17.02], [3.984, 6.254, 11.996], [4.45, 10.409, 12.012], [8.114, 7.74, 5.302], [8.197, 1.642, 23.776], [8.793, 4.216, 16.029], [7.534, 9.211, 17.489], [5.388, 1.64, 23.827], [8.198, 5.144, 23.774], [8.57, 5.361, 14.286], [0.458, 3.391, 22.015], [2.953, 8.64, 23.778], [7.168, 8.505, 20.191], [1.632, 5.395, 20.208], [5.036, 4.054, 14.826], [9.492, 10.389, 23.403], [1.577, 4.317, 17.296], [4.592, 3.472, 20.124], [2.948, 1.647, 23.772], [6.57, 4.578, 20.022], [6.825, 1.641, 22.304], [9.764, 7.865, 14.899], [2.989, 6.89, 21.818], [5.682, 0.104, 18.414], [8.204, 8.642, 23.777], [-0.073, 3.928, 14.758], [3.032, 1.801, 16.378], [2.945, 5.144, 23.778], [5.387, 5.14, 23.828], [2.983, 3.398, 21.818], [8.27, 3.268, 19.691], [4.242, 6.891, 23.403], [8.684, 7.703, 16.698], [1.577, 5.142, 22.302], [0.356, 5.317, 18.719], [6.088, 4.977, 17.872], [3.078, 6.959, 19.614], [5.708, 3.391, 22.014], [9.495, 6.891, 23.399], [6.729, 4.522, 15.895], [1.725, 1.546, 14.362], [-0.115, 3.187, 19.134], [3.409, 1.9, 19.727], [8.234, 3.39, 21.82], [1.476, 3.001, 15.679], [4.066, 1.297, 18.028], [6.825, 5.141, 22.303], [7.57, 10.357, 19.408], [8.237, 10.39, 21.819], [0.138, 5.142, 23.825], [9.112, 5.199, 19.915], [5.375, 9.03, 17.203], [0.138, 1.64, 23.831], [5.394, 8.642, 23.829], [5.711, 10.39, 22.011], [4.238, 3.391, 23.401], [4.194, 5.231, 19.374], [4.587, 5.582, 16.551], [5.713, 6.892, 22.017], [4.245, 10.389, 23.402], [0.461, 10.392, 22.015], [2.988, 10.388, 21.82], [0.866, 0.658, 18.409], [8.238, 6.892, 21.817], [0.084, 8.748, 17.075], [1.58, 8.642, 22.304], [1.574, 1.642, 22.304], [5.138, 3.06, 18.164], [-0.332, 2.409, 16.677], [0.464, 6.893, 22.009], [7.857, 3.826, 17.847], [9.488, 3.39, 23.404], [6.85, 1.744, 20.233], [6.83, 8.641, 22.305], [0.145, 8.64, 23.826], [7.179, 7.339, 15.32], [3.131, 0.285, 15.096], [0.877, 8.178, 15.488], [1.912, 9.555, 14.911], [6.321, 0.581, 14.316], [1.735, 8.558, 20.059], [-0.083, 0.182, 12.73], [4.645, 3.807, 12.884], [8.765, 1.407, 18.662], [8.265, 1.672, 12.413], [7.33, 6.602, 18.143], [5.691, 2.176, 14.974], [-0.674, 7.335, 18.934], [6.029, 5.673, 13.492], [0.476, 9.304, 18.873], [2.734, 5.643, 16.521], [4.523, 7.837, 18.492], [8.3, 6.91, 19.75], [9.984, 4.408, 12.988], [8.366, 4.212, 12.062], [7.81, 7.259, 12.606], [1.944, 6.667, 17.99], [1.309, 1.342, 12.506], [3.002, 4.228, 15.143], [0.446, 2.936, 12.475]]}, "run_times": ["melt and quench of 2 cells with the learned potential PET-MAD, 64 runs (168 atoms): 2,288 to 5,323 s each on 4 vCPUs (AMD EPYC, Intel Xeon).", "r²SCAN relaxation, 128 runs (168 atoms): 71 to 881 s each on 16 vCPUs (AMD EPYC, Intel Xeon).", "HSE06 single point, 4 runs (168 atoms): 429 to 846 s each on 16 vCPUs (AMD EPYC, Intel Xeon)."]}